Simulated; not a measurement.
{"formula": "VCoIrZn", "space_group": "F-43m", "property": "magnetic moments under pressure", "method": {"name": "r²SCAN, from cells of slightly less and more volume with the shape and atoms relaxed, at 0 K", "program": "dft", "known_error": "In our tests of r²SCAN on three strongly magnetic metals, the net moment's fall with pressure was within 12% of the measured one in two of them, but three times too small in YFe₂, and in 29 crystals whose d ln m/d ln V was 1 or more, another meta-GGA found no magnetic order in half, and typically differed by a factor of two in the rest."}, "notes": ["The values leave out spin–orbit coupling.", "The remaining notes are on the crystal's structure and ground state.", "r²SCAN can give a metal moments that are too large, or that the real one lacks, and can choose the wrong order."], "caution": "The crystal's structure or ground state is in some doubt; see the notes after the results.", "values": {"log_moment_slope_with_log_volume": 1.12, "hydrostatic_bulk_modulus_GPa": 224}, "structure": {"cell": {"a": 5.898}, "sites": [["V", "4a", 0, 0, 0], ["Co", "4c", 0.25, 0.25, 0.25], ["Ir", "4d", 0.75, 0.75, 0.75], ["Zn", "4b", 0.5, 0.5, 0.5]], "relaxed_in": "r²SCAN", "starting_structure": "a calculated one from the Alexandria database"}, "ground_state": {"method": "r²SCAN", "program": "dft", "energy_above_hull_meV_per_atom": 0, "magnetic_order": "antiferromagnetic"}, "notes_on_the_results": {"notes": ["With 2% less and more volume (steps of 0.02 in ln V), and the shape and atoms relaxed, in the same magnetic order, the pressure changes by +4.69 and −4.27 GPa, which is a bulk modulus of 224 GPa.", "The integral of the spin density's size, which is 0.50 μB per atom, changes by −2.25% when squeezed and by +2.21% when stretched, so d ln m/d ln V is 1.12.", "The remaining notes are on the crystal's structure and ground state.", "In its magnetic order, a distortion strains the crystal by up to 0.4%, which is averaged out in the structure that is given."]}, "run_times": {"this_property": ["r²SCAN relaxation in a fixed cell, 7 runs (8 atoms, 864 k-points, spin-polarised, 1 step): 18 to 28 s each on 16 vCPUs (Intel Xeon), summing to 2.9 min."]}}